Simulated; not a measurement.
{"fragment": "H", "formula": "H", "face": "NiAl(110)", "about": "Part of a network of reactions for the thermal atomic layer deposition of NiAl on itself. The slab was cut from the crystal at rev-vdW-DF2's lattice (a = 2.881 Å), and is 6.2 Å thick, with its lowest 50% of atoms held and Al and Ni outermost. In rev-vdW-DF2 it had the lowest surface energy of 8 endings of 5 low-index faces that aren't polar, each in its smallest cell, at chemical potentials midway between those of the film's equilibria with its two neighbouring solids. In rev-vdW-DF2's tests of this slab with Cl, CO and an adatom, a finer k-mesh than the energies' moved an energy of adsorption by up to 0.02 eV (1.2%), a wider cell (where the site was the same) by 0.01 eV (1.1%), and more held layers by 0.04 eV (2.9%), where the percentages are of those energies' mean size.", "method": "Plane-wave PAW DFT. rev-vdW-DF2 made the structures and vibrations, from starts that learned potentials proposed, and r²SCAN+rVV10, optB88-vdW and RPBE are single points on those structures. optB88-vdW is close kin to rev-vdW-DF2, so their agreement shows little, and RPBE has no dispersion, so it binds large fragments too weakly. A star marks what is adsorbed. Each fragment is alone in its cell on a clean face, where a film that grows is crowded and rough. Energies are electronic, with no zero-point energy unless they say so. The slab is Al32Ni32, with its lowest 32 atoms held, in a cell of 0.94 nm² by 20 Å, with a dipole correction. Its k-mesh is 2×2 shifted for structures and 3×3 for energies, which are extrapolated from a Gaussian smearing of 0.2 eV. Each energy had a search for lower electronic states. rev-vdW-DF2's also tested for a magnet, and the other methods have spin only where it found one. Free molecules and solids were relaxed in rev-vdW-DF2 too, in cells and meshes of their own, and each method has one cutoff for them and the slab. Atoms count as bonded within 1.22 times the sum of their covalent radii plus 0.1 Å, and hollows of different stacking aren't told apart. Wavenumbers are with the slab held still, so by the reduced mass the stretch of a bond to one of its atoms is too low, by up to about half where that atom is much the lighter.", "search": "The learned potential PET-MAD relaxed 32 starts, which were made by docking it at random sites. Another learned potential relaxed 48 more starts. DFT relaxed 3 of the proposed structures.", "known_errors": ["Against 9 binding energies of H, O and small molecules on Ru, Rh and Ir, derived from measurements, the mean absolute error was 0.33 eV (29% of the mean size) in rev-vdW-DF2, 0.49 (43%) in r²SCAN+rVV10, 0.33 (29%) in optB88-vdW and 0.29 (25%) in RPBE. In rev-vdW-DF2, all of them were too strong. RPBE's error is mostly that of NH₃ and two alkanes, which it binds too weakly or not at all. In rev-vdW-DF2, 7 differences between them of over 0.2 eV (0.61 on average) were 25% off, and 100% had the right sign. So rev-vdW-DF2 missed our pass mark (0.2 eV and 25%, with differences under 50% off and 85% right in sign). Trends between faces are barely tested. No measured case had a halogen, a precursor or a large ligand, or was on Mo or a compound.", "A random 75 early fragments were searched again, about three times as hard and from another seed. In rev-vdW-DF2 that found a state over 0.1 eV lower (3% of a mean formation energy) in 6 of them, by at most 0.8 eV. The larger ones among them had had about 50 to 65 starts on PET-MAD, where later ones have 112."], "formation_energy_eV": {"reaction": "0.5 H2(g) → H*", "rev-vdW-DF2": -0.31, "r²SCAN+rVV10": -0.45, "optB88-vdW": -0.25, "RPBE": -0.18, "range": "0.27 eV, 91% of their mean size (0.20 eV without RPBE)", "signs": "agree"}, "in_rev-vdW-DF2": {"bonded": "H to 1 Al and 2 Ni", "bonds_to_the_slab_Å": {"H1–Ni(s)": [1.69, 1.69], "H1–Al(s)": [2.01]}, "bader_charge_e": -0.42, "work_function_eV": {"clean": 4.89, "with_it": 4.85}, "d_band_centre_of_the_bonded_atoms_when_clean_eV": -1.53, "largest_move_of_a_slab_atom_Å": 0.09, "wavenumbers_cm-1": "437 1032 1069", "poses_and_their_eV_above_it_on_the_structures_mesh": [["H to 1 Al and 2 Ni", 0.0], ["H to 2 Ni", 0.01], ["H to 1 Ni", 0.2]], "structure_Å": "H1 0.00 0.00 0.81; Al(s) 1.49 -1.06 -0.03; Ni(s) 0.55 1.28 -0.15; Ni(s) -1.03 -0.94 -0.15"}, "run_times": ["a search for a fragment's poses with the learned potential PET-MAD (65 atoms): 31 s on 16 vCPUs (AMD EPYC).", "relaxations with a learned potential, and not DFT (65 atoms): 5 s on one shared H100.", "rev-vdW-DF2 relaxation of a slab, 4 runs (64 to 65 atoms): 16 to 23 s each on 16 vCPUs (AMD EPYC).", "rev-vdW-DF2 single point on a slab, with a search for lower electronic states, 4 runs (64 to 65 atoms): 11 to 124 s each on 16 vCPUs (AMD EPYC).", "r²SCAN+rVV10 single point on a slab, with a search for lower electronic states, 2 runs (64 to 65 atoms): 54 to 55 s each on 16 vCPUs (AMD EPYC).", "optB88-vdW single point on a slab, with a search for lower electronic states, 2 runs (64 to 65 atoms): 17 to 19 s each on 16 vCPUs (AMD EPYC).", "RPBE single point on a slab, with a search for lower electronic states, 2 runs (64 to 65 atoms): 15 to 16 s each on 16 vCPUs (AMD EPYC).", "rev-vdW-DF2 force constants of an adsorbate by finite differences in the DFT code (65 atoms): 36 s on 16 vCPUs (AMD EPYC)."]}